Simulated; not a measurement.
{"formula": "PdSb2O6", "space_group": "P321", "property": "electric field gradients and quadrupole couplings", "method": {"name": "r²SCAN", "program": "dft", "known_error": "In our tests on 74 crystals, none a known magnet or with a U, 83 quadrupole couplings lay typically 10% from the measured ones, but small ones can be far off, and in four salts with nearly degenerate d orbitals Fe's Mössbauer splittings were mostly 1.6 to 3 times too large."}, "notes": ["The gradients are for atoms at rest. Vzz is the tensor's principal value of largest size. A coupling is the size of eQVzz/h, for the isotope's tabulated quadrupole moment Q (Stone, IAEA, INDC(NDS)-0833, 2021). A site's number counts its element's sites in the structure's order.", "Spin–orbit coupling is left out, which can move the gradients at and beside Sb. In our tests it moved some heavy elements' by next to nothing, and Bi's in Bi₂Se₃ by over half.", "The remaining notes are on the crystal's structure and ground state.", "Without a U, r²SCAN can turn an insulating oxide or halide with moments into a metal.", "r²SCAN can give a metal moments that are too large, or that the real one lacks, and can choose the wrong order."], "caution": "Some of these results are doubtful; see the notes after them.", "structure": {"cell": {"a": 8.947, "c": 4.506}, "sites": [["Pd", "1a", 0, 0, 0], ["Pd", "2d", "1/3", "2/3", 0.4995], ["Sb", "3e", 0.3487, 0, 0], ["Sb", "3f", 0.6826, 0, 0.5], ["O", "6g", 0.0957, 0.5595, 0.251], ["O", "6g", 0.11, 0.238, 0.2461], ["O", "6g", 0.2135, 0.4288, 0.7489]], "relaxed_in": "r²SCAN", "starting_structure": "a calculated one from the Alexandria database"}, "values": {"sites": {"Pd1": {"Vzz_1e21_V_per_m2": null}, "Pd2": {"Vzz_1e21_V_per_m2": null}, "Sb1": {"Vzz_1e21_V_per_m2": 2.96, "asymmetry": 0.22, "isotope": "121Sb", "quadrupole_coupling_size_MHz": 38.8, "highest_NQR_line_MHz": 11.5}, "Sb2": {"Vzz_1e21_V_per_m2": 3.55, "asymmetry": 0.47, "Vzz_axis": "at right angles to c", "isotope": "121Sb", "quadrupole_coupling_size_MHz": 46.5, "highest_NQR_line_MHz": 13.4}, "O1": {"Vzz_1e21_V_per_m2": -13.1, "asymmetry": 0.94, "isotope": "17O", "quadrupole_coupling_size_MHz": 8.12, "highest_NQR_line_MHz": 2.17}, "O2": {"Vzz_1e21_V_per_m2": -13.0, "asymmetry": 0.94, "isotope": "17O", "quadrupole_coupling_size_MHz": 8.06, "highest_NQR_line_MHz": 2.15}, "O3": {"Vzz_1e21_V_per_m2": -13.2, "asymmetry": 0.89, "isotope": "17O", "quadrupole_coupling_size_MHz": 8.16, "highest_NQR_line_MHz": 2.2}}}, "ground_state": {"method": "r²SCAN", "program": "dft", "energy_above_hull_meV_per_atom": 90, "magnetic_order": "antiferromagnetic", "kind_of_order_is_decided_in_this_method": false}, "notes_on_the_results": {"notes": ["In 10²¹ V/m², Vzz comes out as −1.06 (asymmetry 0.10) at Pd1 and −1.72 (asymmetry 0.46) at Pd2. That isn't given as a value, since it's what is left of large parts that cancel, on which our codes have disagreed.", "By Löwdin's projections, Sb1's p orbital along the axis of Vzz holds 0.56 electrons, and the two across it 0.58 each on average; Sb2's p orbital along the axis of Vzz holds 0.57 electrons, and the two across it 0.58 each on average. These counts move charge from anions to cations, so they compare only between sites with like neighbours, and to about 0.03 electron. In our tests an imbalance of under 0.2 electron followed the gradient poorly.", "At O1, O2 and O3, a coarser mesh of k-points may change the gradient by up to a quarter, or by 0.04 × 10²¹ V/m² where it is small.", "The gradients are those of the magnetic state, whose order, uneven filling of the orbitals or slight distortion can give a site a gradient or an asymmetry that the structure's symmetry forbids. Where it makes a site's atoms differ, the largest is given. Vzz runs from +2.75 to +2.96 at Sb1 and from +3.04 to +3.55 at Sb2. An NQR line leaves out the hyperfine field of that order, which would split it.", "Where the asymmetry is near 1, Vzz's sign and axis say little.", "The remaining notes are on the crystal's structure and ground state.", "The crystal lies 90 meV per atom above another structure of this formula, one built by analogy with a form of NiSb₂O₆, in space group P4_2/mnm.", "The magnetic order is undecided, since the lowest states are too close to rank with confidence."]}, "run_times": {"this_property": ["r²SCAN single point with electric field gradients, 2 runs (54 atoms, spin-polarised): 3.8 min (84 k-points) and 5.0 min (180 k-points) on 16 vCPUs (Intel Xeon).", "r²SCAN single point (54 atoms, 180 k-points, spin-polarised): 11 min on 16 vCPUs (Intel Xeon).", "Together these used 5.4 vCPU-hours."]}}